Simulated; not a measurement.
{"formula": "BaNiAs", "space_group": "P2_13", "property": "orbital make-up of the electronic states", "method": {"name": "r²SCAN, with Löwdin's projections of the states", "program": "our DFT code", "known_error": "In our tests on 61 crystals, our DFT code and VASP agreed within 0.05 eV on a centre and 1 point on a share nine times in ten, but another choice of orbitals often changes a share by 10 to 60% of itself, and typically moves a centre by 0.1 eV, or by 0.3 for an early metal's d and 0.7 for a metal's p."}, "notes": ["Our DFT code projects the states on free atoms' orbitals, made orthogonal by Löwdin's method, and our own script averages over energy, so counts and shares are approximate.", "A shell's centre is the mean energy of the middle 80% of its filled states, over all its element's atoms, and its marks are the means around their 10% and 90% points. Its count includes its share of the bonds, so a formally empty shell has one too.", "Energies are from the Fermi level, and states are counted down to −12 eV, or −17 for Ba 5p, As 4s and As 4p. A shell may have gaps between its marks, so its centre is a mean and needn't be a level. Weight in a distant band can pull a mark far out, and the centre too.", "Densities of states are of both spins, and are converged to about 5%, except beside narrow peaks and in dips. Those at the Fermi level are averaged over about 0.1 eV, so beside a steep edge they take in its tail.", "The rest of the states lies in shells that aren't named, such as most elements' outer s, or in no orbital, as between the atoms. Most metals' empty p shells aren't projected on, so their neighbours' counts and shares take in part of that weight.", "The empty d shell of Ba is projected on for the shares, and not for the counts.", "The d shell of Ba is wide enough to take in part of the neighbours' states, so its weight at the Fermi level can be too high.", "These states are calculated without spin–orbit coupling, which would split Ba 5p."], "values": {"filled_shells": {"Ba 5p": {"electrons_per_atom": 6.0, "centre_eV": -13.89, "lower_mark_eV": -14.4, "upper_mark_eV": -13.0}, "Ni 3d": {"electrons_per_atom": 9.0, "centre_eV": -1.74, "lower_mark_eV": -3.3, "upper_mark_eV": -0.9}, "As 4s": {"electrons_per_atom": 1.7, "centre_eV": -11.02, "lower_mark_eV": -12.4, "upper_mark_eV": -9.2}, "As 4p": {"electrons_per_atom": 4.4, "centre_eV": -3.25, "lower_mark_eV": -4.9, "upper_mark_eV": -0.9}}, "states_at_the_fermi_level_per_eV_per_atom": 0.45, "mean_states_per_eV_per_atom_in_ranges_from_the_fermi_level": {"−1.5 to 0 eV": 0.91, "−0.3 to 0 eV": 0.69, "0 to 0.3 eV": 0.46, "0 to 1.5 eV": 0.49}, "shares_at_the_fermi_level_percent": {"Ni 3d": 45, "As 4p": 28, "Ba 5d": 19, "As 4s": 1, "the rest": 7}, "states_at_the_fermi_level_per_eV_per_atom_of_its_element": {"Ba 5d": 0.25, "Ni 3d": 0.61, "As 4s": 0.016, "As 4p": 0.38}}, "structure": {"cell": {"a": 6.534}, "sites": [["Ba", "4a", 0.1272, 0.1272, 0.1272], ["Ni", "4a", 0.3988, 0.3988, 0.3988], ["As", "4a", 0.8404, 0.8404, 0.8404]], "relaxed_in": "r²SCAN", "starting_structure": "a calculated one from the Alexandria database"}, "ground_state": {"method": "r²SCAN", "program": "our DFT code", "energy_above_hull_meV_per_atom": 45, "magnetic_order": "none"}, "notes_on_the_results": {"notes": ["Within 1.5 eV of the Fermi level the density of states, per eV and atom and averaged over about 0.1 eV, is highest (3.69) at the lower end of that range. Unaveraged, it is under 0.002, as in a gap or a very light band, from about +0.55 to +0.95 eV."]}, "run_times": {"this_property": ["Our DFT code, r²SCAN single point with density of states, 2 runs (12 atoms, 6×6×6 k-mesh, 10×10×10 k-mesh for the density of states): 33 to 34 s each on 16 vCPUs (AMD EPYC).", "Of these, the runs added for the analysis of the shells (methods run: r²SCAN) used 9.1 vCPU-minutes.", "Of these, the runs added for the analysis of the Fermi level (methods run: r²SCAN) used 8.8 vCPU-minutes.", "A calculation may also rest on runs that weren't added for it."]}}